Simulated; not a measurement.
{"formula": "Rb2SbB3O8", "space_group": "P2_1/c", "property": "point defect", "of": {"defect": "N on O's site", "site": ["O", "4e", 0.3078, 0.6614, 0.5416]}, "method": {"name": "r²SCAN supercell at one k-point, searched from several starting structures in PBEsol, corrected for its size, and set against HSE06's band edges", "program": "VASP 6.6.1, with our DFT code for the band edges and the permittivity, and pydefect 0.10.1 for the correction", "known_error": "Twenty-four acceptors' levels were 0.26 eV from measured ones on average, and mostly too deep; formation energies were 0.5 eV off for Schottky and Frenkel pairs, nearly all in halides, and a like calculation of neutral oxygen vacancies was 0.8 eV off."}, "notes": ["Only the nearest neighbours are listed, so longer bonds may be left out.", "The remaining notes are on the crystal's structure and ground state.", "The gap in r²SCAN is typically 20 to 30% too narrow, by our tests."], "caution": "Some of these results are doubtful; see the notes after them.", "structure": {"cell": {"a": 5.97, "b": 11.368, "c": 11.376, "beta": 103.67}, "sites": [["Rb", "4e", 0.2103, 0.0995, 0.416], ["Rb", "4e", 0.2504, 0.0977, 0.0175], ["Sb", "4e", 0.3695, 0.6902, 0.7193], ["B", "4e", 0.0989, 0.1666, 0.7073], ["B", "4e", 0.2423, 0.7405, 0.4468], ["B", "4e", 0.3332, 0.5237, 0.2046], ["O", "4e", 0.0155, 0.736, 0.9015], ["O", "4e", 0.0479, 0.6526, 0.7068], ["O", "4e", 0.1507, 0.0499, 0.6631], ["O", "4e", 0.2907, 0.641, 0.1806], ["O", "4e", 0.3094, 0.2276, 0.7701], ["O", "4e", 0.3078, 0.6614, 0.5416], ["O", "4e", 0.4159, 0.7153, 0.8979], ["O", "4e", 0.4506, 0.5175, 0.7403]], "relaxed_in": "r²SCAN", "starting_structure": "a measured one from the Crystallography Open Database"}, "values": {"stable_charges": null, "transition_levels": null, "formation_energy_with_fermi_level_at_valence_band_top_eV": null, "formation_energy_with_fermi_level_in_mid_gap_eV": null}, "ground_state": {"method": "r²SCAN", "program": "our DFT code", "energy_above_hull_meV_per_atom": 0, "magnetic_order": "none"}, "notes_on_the_results": {"notes": ["Charges from +1 to −1 were calculated, in a supercell of 112 atoms whose images lie 11.5 Å apart. There, at one mean-value k-point, away from Γ, VASP relaxed ten defect structures with PBEsol, and then, with r²SCAN, the best at each charge that the defect held. A relaxation stops, often at its first step in the second functional, once it is predicted to gain under 4 meV more in the first or 8 meV in the second, and that gain is counted. One that runs out of steps may have up to 50 meV left. The size correction (after Kumagai and Oba) uses a static permittivity of 6.2 to 7.1 by axis. Of three sites it is on the one that is lowest at a charge of −1, by 0.39 and 0.62 eV in PBEsol. Its other charges were started only there, and on another site its levels may differ. Of the eight sites that O has, only three were calculated.", "The band edges are HSE06's, by our DFT code, 5.7 eV apart. Aligned by the mean electrostatic potential, HSE06's valence-band top lies 0.85 eV below r²SCAN's, and its conduction-band bottom 0.36 eV above r²SCAN's, whose gap is 4.46 eV with the supercell's settings. These values leave out spin–orbit coupling, which hardly changes the ground state's gap. Unless it is said below, a deep level stays put while those edges move, so its depth changes by that edge's shift.", "The defect's levels aren't settled, since at a charge of +1 a run didn't finish or didn't settle.", "The study goes on without counting those runs of the defect, so none of the numbers below is settled. As the Fermi level rises through the gap, the defect's charge goes from +1 to 0, then −1. (+1/0) lies 0.23 eV above the valence-band top and 5.44 eV below the conduction-band bottom. (0/−1) lies 3.12 eV above the valence-band top and 2.55 eV below the conduction-band bottom. A missing state could only deepen the acceptor level.", "At a charge of −1, it has 1 B at 1.40 Å and 1 Sb at 1.94 Å, where O had 1 B at 1.39 Å and 1 Sb at 1.99 Å. At a charge of 0, with one unpaired electron and 78% of the atoms' spin on one N, it has 1 B at 1.45 Å and 1 Sb at 2.06 Å, where O had 1 B at 1.39 Å and 1 Sb at 1.99 Å. At a charge of +1, it has 1 B at 1.44 Å and 1 Sb at 2.07 Å, where O had 1 B at 1.39 Å and 1 Sb at 1.99 Å.", "Formation energy, not settled: 3.41 eV with the Fermi level in mid-gap (3.19 eV at the valence-band top and 0.86 eV at the conduction-band bottom), under the conditions of growth that favour the defect most, with chemical potentials, counted from the elements at 0 K, of −1.03 eV for N and −2.21 eV for O, in equilibrium with N₂ gas at 1000 K and 1 bar, solid Rb₂B₄O₇ from the Materials Project, solid RbSb₃O₅ (structure by analogy) and solid RbSbO₂ from the Materials Project.", "At a charge of −1 the defect can capture a hole from the valence-band top, which frees 3.12 eV. Its luminescence isn't settled, since its levels aren't, so these numbers are only for information. The atoms then move, by 2.9 amu^½ Å in mass-weighted distance, and give 1.20 eV to phonons, so the emission peaks at 1.92 eV. Of that relaxation, 0.37 eV is the correction for the cell's size, mostly for the ions' polarisation beyond it. The motion and its forces are only those within the cell. By the forces that set off that motion, the phonons' mean energy is 95 meV, and so the Huang–Rhys factor is 13. That makes the band 0.80 eV wide at half its height in the cold, and 0.82 eV at 300 K. The two states' parabolas cross 0.77 eV up, which is the classical barrier to capture without light. Any error in HSE06's gap passes into these energies.", "At a charge of +1 at least one starting structure didn't settle, or rearranged the whole cell, and is left out. (+1/0) lies inside r²SCAN's own valence band, and is in the gap only if it really stays put while that edge moves to HSE06's."]}, "run_times": {"this_property": ["Our DFT code, r²SCAN single point (56 atoms, 16 k-points): 12 s on 16 vCPUs (Intel Xeon).", "Our DFT code, HSE06 single point with band energies (56 atoms, 8 k-points, bands at 1 k-point): 4.4 min on 32 vCPUs (Intel Xeon).", "Our DFT code, r²SCAN single point with band energies (56 atoms, 36 k-points, bands at 4 k-points): 16 s on 16 vCPUs (Intel Xeon).", "Our DFT code, r²SCAN DFPT Γ-point phonons, permittivity and Born charges with their ground state (56 atoms, 16 k-points, further k-points of its own for the field's response): 2.1 min on 16 vCPUs (AMD EPYC).", "pydefect, finite-size charge corrections, 10 runs: 2 to 4 s each on 4 vCPUs, summing to 28 s.", "Its runs, timed or not, include those on the perfect crystal, and any on an element, but not those behind its hull of competing phases."]}}